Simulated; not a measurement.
{"formula": "GaAsO4", "space_group": "I4_1md", "property": "lattice thermal conductivity", "of": {"temperature_K": 300}, "method": {"name": "the phonons' Boltzmann equation with three-phonon, four-phonon and isotope scattering, and wave-like tunnelling between branches, on forces from r²SCAN", "program": "The DFT code, phono3py 4.13 and FourPhonon 1.3, with our own scripts for the force constants", "known_error": "In our test of r²SCAN near 300 K on 44 crystals that are bonded in three dimensions, it lay typically 13% above single crystals' measured values and 50% above polycrystals', and one in ten was off by a factor of 2."}, "notes": ["The conductivity is a mean over directions, for the perfect lattice as it is at 0 K, whether or not that survives to this temperature.", "The force constants were fitted to the forces in 118 randomly displaced supercells, with Born charges found by perturbation theory with r²SCAN.", "The strongest bonds set the cubic forces' share, which says little of a loosely held atom.", "The carriers' medians are weighted by the heat that each mode carries, and that of the free path needn't be the product of the other two. These medians follow whichever modes still carry the heat, so more scattering can raise them.", "Branches are counted from the lowest at each wavevector.", "The phonons' mesh has 686 wavevectors, and a listed mode's share of the heat is that of all its equivalent wavevectors together. The modes nearest Γ also stand for the longer waves that the mesh misses, so their shares, and those of the lowest frequencies, depend on the mesh.", "Tunnelling between branches is in the conductivity, and is left out of the shares of the heat and of the medians.", "The crystal is taken as perfectly ordered, and any mixing of its elements on one kind of site, as in a solid solution, would usually lower the conductivity, and greatly if their masses differ widely.", "An element's sites are numbered in the order in which the structure lists them.", "Wavevectors q are in the reciprocal axes of the conventional cell.", "The remaining notes are on the crystal's structure and ground state.", "The gap in r²SCAN is typically 20 to 30% too narrow, by our tests."], "caution": "The crystal's structure or ground state is in some doubt; see the notes after the results.", "values": {"conductivity_W_per_m_K": 15, "conductivity_by_axis_W_per_m_K": {"a": 12, "b": 12, "c": 20}, "isotopically_pure_conductivity_W_per_m_K": 15, "conductivity_in_100_nm_grains_W_per_m_K": 9.4, "conductivity_by_axis_within_one_100_nm_grain_W_per_m_K": {"a": 7.9, "b": 7.9, "c": 12}, "frequency_below_which_heat_is_carried_in_100_nm_grains_cm-1": {"50%": 136, "90%": 312}, "percent_of_heat_by_the_lowest_three_branches_in_100_nm_grains": 58, "lattice_thermal_diffusivity_mm2_per_s": 4.8, "isochoric_heat_capacity_MJ_per_m3_K": 3.03, "heat_carriers": {"median_free_path_nm": 34, "median_speed_km_per_s": 4.2, "median_lifetime_ps": 6.7, "percent_of_heat_capacity_that_carries_half_the_heat": 1.2}, "frequency_below_which_heat_is_carried_cm-1": {"50%": 104, "90%": 251}, "percent_of_heat_by_frequency_cm-1": {"0 to 50": 22, "50 to 100": 27, "100 to 150": 21, "150 to 200": 10, "200 to 250": 9, "250 to 300": 3, "300 to 350": 2, "over 350": 4}, "percent_of_heat_by_branch": {"1": 31, "2": 22, "3": 19, "4": 1, "5": 4, "6": 4, "7 to 36": 19}, "modes_that_carry_the_most_heat": [{"branch": 2, "at": "q = (1/7, 0, 0)", "equivalent_wavevectors": 4, "frequency_cm-1": 35, "speed_km_per_s": 4.6, "lifetime_ps": 95, "percent_of_heat": 5.4}, {"branch": 1, "at": "q = (1/7, 0, 0)", "equivalent_wavevectors": 4, "frequency_cm-1": 22, "speed_km_per_s": 2.9, "lifetime_ps": 200, "percent_of_heat": 4.6}, {"branch": 3, "at": "q = (0, 0, 1/7)", "equivalent_wavevectors": 2, "frequency_cm-1": 75, "speed_km_per_s": 9.0, "lifetime_ps": 36, "percent_of_heat": 4.3}, {"branch": 3, "at": "q = (1/7, 0, 1/7)", "equivalent_wavevectors": 8, "frequency_cm-1": 95, "speed_km_per_s": 8.3, "lifetime_ps": 13, "percent_of_heat": 4.2}, {"branch": 1, "at": "q = (1/7, 0, 1/7)", "equivalent_wavevectors": 8, "frequency_cm-1": 43, "speed_km_per_s": 4.1, "lifetime_ps": 52, "percent_of_heat": 4.2}, {"branch": 3, "at": "q = (1/7, 1/7, 1/7)", "equivalent_wavevectors": 8, "frequency_cm-1": 105, "speed_km_per_s": 7.9, "lifetime_ps": 11, "percent_of_heat": 2.9}, {"branch": 2, "at": "q = (0, 0, 1/7)", "equivalent_wavevectors": 2, "frequency_cm-1": 37, "speed_km_per_s": 4.5, "lifetime_ps": 79, "percent_of_heat": 2.4}, {"branch": 1, "at": "q = (0, 0, 1/7)", "equivalent_wavevectors": 2, "frequency_cm-1": 37, "speed_km_per_s": 4.5, "lifetime_ps": 79, "percent_of_heat": 2.4}], "heat_capacity_weighted_anharmonic_linewidth_percent_of_frequency": 1.6, "cubic_forces_at_classical_thermal_displacements_percent_of_harmonic": 11, "four_phonon_percent_of_heat_carrying_phonons_scattering": 5, "tunnelling_percent_of_conductivity": 4}, "structure": {"cell": {"a": 6.282, "c": 5.801}, "sites": [["Ga", "4a", 0, 0, 0], ["As", "4a", 0, 0, 0.4821], ["O", "8b", 0, 0.1904, 0.7291], ["O", "8b", 0, 0.1931, 0.2603]], "relaxed_in": "r²SCAN", "starting_structure": "a calculated one from the Open Quantum Materials Database"}, "ground_state": {"method": "r²SCAN", "program": "dft", "energy_above_hull_meV_per_atom": 54, "magnetic_order": "none"}, "notes_on_the_results": {"notes": ["The conductivity would be 5% higher without four-phonon scattering, and 1% higher in the relaxation-time approximation.", "Our own correction for the longest sound waves, which phono3py's mesh samples poorly, gives 14% of the conductivity.", "The grains' walls are taken to scatter every phonon. The conductivity in grains includes 0.64 W/(m K) of tunnelling, which was calculated again with the walls' scattering added to the modes' widths. The values by axis within one grain include tunnelling.", "Tunnelling isn't calculated again for the mean values without four-phonon scattering and with one isotope of each element, but is held at 0.64 W/(m K).", "By the fitted force constants, the lowest optical mode at Γ is 143 cm⁻¹, moving the atoms mostly perpendicular to c, with 100% of its kinetic energy on O (52% on O2 and 48% on O1); and the lowest mode of the waves that double the cell, at the zone-boundary point q = (0, 0, 1), is 112 cm⁻¹, moving the atoms mostly perpendicular to c, with 46% of its kinetic energy on As and 45% on Ga. A mode can be low because its atoms are heavy, so these shares needn't show which atom is held most loosely.", "A separate calculation of its harmonic spectrum, by frozen waves, found no imaginary mode at its own wavevectors.", "The remaining notes are on the crystal's structure and ground state.", "The crystal lies 54 meV per atom above another structure of this formula, a measured one (COD 1518033) in space group P3_121."]}, "run_times": {"this_property": ["Drawing of randomly displaced supercells: 2 s on 4 vCPUs (AMD EPYC).", "r²SCAN single point, 62 runs: from 5 s (60 atoms, 2×2×2 k-mesh) to 31 s (60 atoms, 12 k-points) on 16 vCPUs, summing to 9.8 min.", "r²SCAN single point, 60 runs: from 7 s (36 atoms, 12 k-points) to 28 s (48 atoms, 12 k-points) on 4 vCPUs, summing to 13 min.", "r²SCAN DFPT permittivity and Born charges with their ground state (12 atoms, 192 k-points, further k-points of its own for the field's response): 21 s on 16 vCPUs (AMD EPYC).", "phono3py and FourPhonon, phonon Boltzmann transport with three-phonon scattering and randomly sampled four-phonon processes, after a fit of force constants to given forces (12 atoms, 686 three-phonon q-points): 3.9 min on 16 vCPUs (AMD EPYC).", "Together these used 4.7 vCPU-hours."]}}